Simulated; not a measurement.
{"formula": "La2Rh3AgSb4", "space_group": "P-4m2", "property": "Bader charges", "method": {"name": "r²SCAN, with Bader's analysis of the density", "program": "our DFT code", "known_error": "In our tests on over 100 crystals, our DFT code's and VASP's mean charges of an element differed by 0.01 e in the median, and by about 0.3 e at most, in perchlorates, where our DFT code's match a calculation with all the electrons."}, "notes": ["Sites are numbered by element in the order of the structure's list, and are given only where an element's atoms differ by 0.05 e or more.", "A Bader charge is not an oxidation state: in a salt it's usually smaller, and in an alloy it also counts how the atoms share the space.", "Our own script averages the atoms' charges, and gives any maximum of the density on a bond between two like atoms of a non-metal or metalloid to those atoms.", "Electrons between the atoms, as in an electride, count as an atom's unless the density has a maximum there.", "The values leave out spin–orbit coupling."], "structure": {"cell": {"a": 4.617, "c": 10.539}, "sites": [["La", "2g", 0, 0.5, 0.2506], ["Rh", "1a", 0, 0, 0], ["Rh", "2g", 0, 0.5, 0.6154], ["Ag", "1b", 0.5, 0.5, 0], ["Sb", "1c", 0.5, 0.5, 0.5], ["Sb", "1d", 0, 0, 0.5], ["Sb", "2g", 0, 0.5, 0.8615]], "relaxed_in": "r²SCAN", "starting_structure": "a calculated one from the Alexandria database"}, "values": {"mean_charges_e": {"La": 1.59, "Rh": -0.86, "Ag": -0.26, "Sb": -0.08}, "charges_of_unlike_sites_e": {"Rh1": -0.72, "Rh2": -0.93, "Sb1": 0.09, "Sb2": 0.09, "Sb3": -0.26}, "mean_basin_volumes_Å3": {"La": 23.0, "Rh": 21.4, "Ag": 19.9, "Sb": 23.6}}, "ground_state": {"method": "r²SCAN", "program": "our DFT code", "energy_above_hull_meV_per_atom": 37, "magnetic_order": "none"}, "run_times": {"this_property": ["Our DFT code, r²SCAN single point with Bader charges (10 atoms, 384 k-points): 51 s on 4 vCPUs (AMD EPYC)."]}}